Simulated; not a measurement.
{"formula": "BiI", "space_group": "C2/m", "property": "lattice thermal conductivity", "of": {"temperature_K": 600}, "method": {"name": "the phonons' Boltzmann equation by relaxation times, with three-phonon and isotope scattering, and wave-like tunnelling between branches, on forces from r²SCAN+rVV10", "program": "The DFT code and phono3py 4.13, with our own scripts for the force constants", "known_error": "In our tests near 300 K, some in PBEsol, crystals that were too anharmonic for this method or had imaginary modes came out at 0.3 to 4 times the measured value."}, "notes": ["An element's sites are numbered in the order in which the structure lists them.", "Wavevectors q are in the reciprocal axes of the conventional cell.", "The vibrations are calculated without spin–orbit coupling, which can shift them with such heavy atoms.", "The remaining notes are on the crystal's structure and ground state.", "Without spin–orbit coupling, the gap in r²SCAN+rVV10 of a compound of Pb, Bi or Po can be far wider than the real one, as it is in PbTe and Bi₂Te₃.", "With spin–orbit coupling a gap in r²SCAN+rVV10 is usually too narrow, so it needn't be nearer the real one than the gap without."], "caution": "Some of these results are doubtful; see the notes after them.", "structure": {"cell": {"a": 14.805, "b": 4.363, "c": 10.571, "beta": 108.4}, "sites": [["Bi", "4i", 0.1772, 0, 0.4898], ["Bi", "4i", 0.2065, 0, 0.7896], ["I", "4i", 0.1354, 0, 0.1192], ["I", "4i", 0.4511, 0, 0.2739]], "relaxed_in": "r²SCAN+rVV10", "starting_structure": "a measured one from the Crystallography Open Database"}, "values": {"conductivity_W_per_m_K": null}, "ground_state": {"method": "r²SCAN+rVV10", "program": "dft", "energy_above_hull_meV_per_atom": 12, "magnetic_order": "none"}, "notes_on_the_results": {"notes": ["The conductivity isn't settled, since the fitted force constants give imaginary phonons, among them a long sound wave of 1i cm⁻¹ at q = (0, 1/19, 0) (in the Brillouin zone of C2/m), moving the atoms mostly along c, with 62% of its kinetic energy on Bi (31% on Bi2 and 30% on Bi1) and 38% on I (19% on I1 and 19% on I2), which may be the fit's error or a real instability.", "With the imaginary modes simply left out, phono3py gives 0.48 W/(m K) at 600 K, as a mean over directions, with principal values from 0.21 to 0.96. That is by relaxation times and tunnelling, and without four-phonon scattering. It may be far off, and counts as no value. In our test in DFT, five real crystals with modes of up to 110i cm⁻¹ came out at 0.3 to 1.9 times their measured conductivities.", "A separate calculation of its harmonic spectrum, by frozen waves, found no imaginary mode at its own wavevectors."]}, "run_times": {"this_property": ["Drawing of randomly displaced supercells: 1 s on 4 vCPUs (Intel Xeon).", "r²SCAN+rVV10 single point, 182 runs: from 8 s (24 atoms, 8 k-points) to 35 s (40 atoms, 18 k-points) on 16 vCPUs, summing to 42 min.", "r²SCAN DFPT permittivity and Born charges with their ground state (8 atoms, 80 k-points, 360-point k-mesh for the density and further k-points of its own for the field's response): 89 s on 16 vCPUs (AMD EPYC).", "phono3py, harmonic phonons, after a fit of force constants to given forces (8 atoms, 1,330 q-points): 62 s on 16 vCPUs (AMD EPYC).", "phono3py, phonon Boltzmann transport by relaxation times with three-phonon scattering, after a fit of force constants to given forces (8 atoms, 1,330 q-points): 4.8 min on 16 vCPUs (AMD EPYC).", "Together these used 13 vCPU-hours."]}}